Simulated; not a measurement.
{"formula": "CsLi6BiO6", "space_group": "R-3m", "property": "refractive index and optical absorption", "method": {"name": "r²SCAN by independent particles, moved to HSE06's gap, without excitons, local fields, phonons or spin–orbit coupling", "program": "dft", "known_error": "In our tests on 54 crystals with direct gaps over 1.2 eV, it missed the refractive index measured below the gap by 3% on average, while Abbe numbers were about a quarter too high, and absorption near the edge was often only half the measured."}, "notes": ["If p, d or f levels of Bi form a band edge, spin–orbit coupling mixes them, which can brighten a weak or forbidden transition, though not one that parity forbids, and can shrink the spread between polarisations.", "The onsets share the error of HSE06's gap. In our tests on 150 semiconductors to which it gave 1 to 4 eV, HSE06 missed the measured gap by 0.3 eV on average, and was up to about 1 eV too narrow in ionic ones.", "The remaining notes are on the crystal's structure and ground state.", "The gap in r²SCAN is typically 20 to 30% too narrow, by our tests."], "caution": "Some of these results are doubtful; see the notes after them.", "structure": {"cell": {"a": 8.535, "c": 7.417}, "sites": [["Cs", "3a", 0, 0, 0], ["Li", "18g", 0.3434, 0, 0.5], ["Bi", "3b", 0, 0, 0.5], ["O", "18h", 0.1232, 0.8768, 0.652]], "relaxed_in": "r²SCAN", "starting_structure": "a calculated one, made by putting other elements into a structure from the Materials Project or the Crystallography Open Database and relaxing it with the learned potential PET-OMat"}, "values": {"refractive_index_at_long_wavelengths": 1.9, "electronic_permittivity": 3.6, "refractive_index_at_589_nm": 1.95, "refractive_index_at_589_nm_by_polarisation": {"across c": 1.98, "along c": 1.9}, "birefringence_at_long_wavelengths": 0.068, "birefringence_at_589_nm": 0.072, "abbe_number": 21, "onset_of_direct_absorption_at_1_per_μm_eV": 3.66, "onset_above_band_gap_eV": 0.43, "onset_of_direct_absorption_at_10_per_μm_eV": 4.15, "direct_absorption_at_589_nm_per_μm": 0, "efficiency_of_an_ideal_solar_cell_0.5_μm_thick_by_direct_absorption_percent": 0.6}, "ground_state": {"method": "r²SCAN", "program": "dft", "energy_above_hull_meV_per_atom": 0, "magnetic_order": "none"}, "notes_on_the_results": {"notes": ["Every transition is moved up by 1.03 eV, which makes the least direct gap 3.32 eV, as in HSE06. The band gap in HSE06 is 3.23 eV, and without phonons nothing is absorbed between the two.", "The transition across r²SCAN's least direct gap, at Γ, is forbidden or nearly so: its Kane energy 2|p|²/m is under 0.01 eV. The first transition at that point whose mean Kane energy is 1 eV or more lies 0.47 eV higher.", "Direct absorption that is under 1 per μm, but can still matter in a thick piece, begins at the least direct gap of 3.32 eV.", "Some polarisation reaches 1 per μm at 3.58 eV, and at 3.79 eV all of them do, a spread of 0.21 eV. By axis, it is first reached at 3.79 eV across c and 3.58 eV along c.", "Up to 10 eV, the mean ε₂, smoothed by 0.1 eV, has peaks of 2.8 at 4.7 eV, 3.4 at 7.3 eV and 4.8 at 8.6 eV.", "Spin–orbit coupling, which is left out, widens the least direct gap by 0.05 eV, and may move the onsets by as much."]}, "run_times": {"this_property": ["HSE06 single point with band energies (14 atoms, 4×4×4 k-mesh, bands at 1 k-point): 12 s on 16 vCPUs (Intel Xeon).", "r²SCAN single point with independent-particle optics (14 atoms, 5×5×5 k-mesh, 76 bands, k·p interpolation between the k-points): 33 s on 4 vCPUs (Intel Xeon).", "r²SCAN single point with independent-particle optics (14 atoms, 5×5×5 k-mesh, 1 k-point for the optics, 20 empty bands): 8 s on 4 vCPUs (Intel Xeon).", "Together these used 5.9 vCPU-minutes."]}}